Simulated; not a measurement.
{"formula": "La3Rh4In4", "space_group": "Immm", "property": "Bader charges", "method": {"name": "r²SCAN, with Bader's analysis of the density", "program": "our DFT code", "known_error": "In our tests on over 100 crystals, our DFT code's and VASP's mean charges of an element differed by 0.01 e in the median, and by about 0.3 e at most, in perchlorates, where our DFT code's match a calculation with all the electrons."}, "notes": ["Sites are numbered by element in the order of the structure's list, and are given only where an element's atoms differ by 0.05 e or more.", "A Bader charge is not an oxidation state: in a salt it's usually smaller, and in an alloy it also counts how the atoms share the space.", "Our own script averages the atoms' charges, and gives any maximum of the density on a bond between two like atoms of a non-metal or metalloid to those atoms.", "Electrons between the atoms, as in an electride, count as an atom's unless the density has a maximum there."], "structure": {"cell": {"a": 4.035, "b": 8.084, "c": 15.2}, "sites": [["La", "2a", 0, 0, 0], ["La", "4j", 0.5, 0, 0.3863], ["Rh", "4h", 0, 0.2251, 0.5], ["Rh", "4i", 0, 0, 0.2369], ["In", "8l", 0, 0.3078, 0.326]], "relaxed_in": "r²SCAN", "starting_structure": "a calculated one from the Alexandria database"}, "values": {"mean_charges_e": {"La": 1.45, "Rh": -1.23, "In": 0.14}, "charges_of_unlike_sites_e": {"La1": 1.5, "La2": 1.42, "Rh1": -1.31, "Rh2": -1.15}, "mean_basin_volumes_Å3": {"La": 22.1, "Rh": 24.4, "In": 21.1}}, "ground_state": {"method": "r²SCAN", "program": "our DFT code", "energy_above_hull_meV_per_atom": 46, "magnetic_order": "none"}, "run_times": {"this_property": ["Our DFT code, r²SCAN single point with Bader charges (11 atoms, 384 k-points): 68 s on 4 vCPUs (Intel Xeon)."]}}